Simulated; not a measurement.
{"step": "Si–H–Si → Si–Si + H on a nearby anion, in a cell of charge +1", "site": "one of the stack's own Si–Si bonds", "place": "1.2 Å into the Si from interface 1, Si(001) under nitrided SiO₂", "stack": "nitrided SiO₂ on Si(001)", "series": ["the reactions of one bond (at Si128–Si129, one of the stack's own Si–Si bonds) in a stack of nitrided SiO₂ on Si(001), by the reagent"], "model": "The clean cell has 262 atoms and is 12.2 × 12.2 Å in the plane. It repeats 18 Å of Si and 12 Å of amorphous SiO₂, with no vacuum. In the plane the Si has r²SCAN's lattice constant (a = 5.444 Å). The film is one small, fully bonded network of about 2.3 g/cm³, which stands in for the glass. It has six N atoms near interface 1 and three near interface 2, but its band edges and permittivity are taken as the pure oxide's. The channel's atoms with one, two and three bonds to O or N number 4, 4 and 2 at interface 1, and 4, 6 and 1 at interface 2. The cell is one of 48 networks that were annealed by switching bonds under a model of springs, with five H atoms on chosen sorts of site. The learned potential PET-MAD relaxed the lowest, and r²SCAN chose among eight for a low energy, a clean gap, a small field in the channel and a usual density. The cell was aged until 47 anneals and pushes with PET-MAD proposed nothing that r²SCAN put 0.01 eV lower. r²SCAN then relaxed its atoms and its period. A real interface has many local structures, and this is only one.", "method": "Plane-wave PAW DFT in our DFT code, with waves that fade out about a cutoff of 510 eV and end at 561, the one k-point (¼, ¼, ¼) and 0.01 eV of Gaussian smearing. A model of springs sketched routes for this step, with its possible partners and the sides from which they meet. A learned potential followed those, and proposed 3 routes. The meta-GGA r²SCAN took a single point at each one's top, and relaxed the ends of the lowest 2, with all atoms free in a fixed lattice. It ran a climbing-image nudged elastic band of five inner images on 2 of them, and the one with about the lowest top is given, with a preference for the named bonds and for low ends. The screened hybrid HSE06 then relaxed that route's ends and band again. The values in the double range-separated hybrid HISS are single points on HSE06's structures. A charge's periodic images are removed by this study's own solution of Komsa and Pasquarello's model for layered dielectrics. A band edge is the bulk's in the same functional, lined up by the potential in its layer. Every functional's start, top and end were solved with a search for lower electronic states. This is one step at one site of one model, and another mechanism can be lower. The energies have no vibrations, tunnelling or temperature.", "known_errors": "Against 10 measured activation energies of H₂'s reaction with dangling bonds and of the H's loss, with zero-point terms, HSE06 was 0.35 eV off on average (16% of their size). That missed our marks, but beat predicting no change between like cases. The others' mean misses were: HISS 0.36 eV (17%), r²SCAN 0.39 eV (18%). At the Si and Ge of a channel, its barriers counted from H₂ in the gas were on average 0.33 eV too low (21%), and its energies to free an H atom 0.48 eV too high (18%). Some of the measured barriers count from H₂ dissolved in the oxide, which could move that first error by 0.1 eV (6%) either way. Those are all in Si, SiGe, SiC or SiO₂, and no other material's, passivant's or step's energy was checked. In 162 cases drawn at random, a wider search from another seed found a top over 0.1 eV lower in r²SCAN for 11, by up to 1.05 eV (65% of its barrier). In 124 cases, VASP's r²SCAN barrier on the same structures differed by 0.01 eV on average (0.9%).", "conventions": "The reaction energy is the end's less the start's. Each is this route's own local minimum, with the reactants or the products side by side, and their lowest form can lie well under it. Atoms keep their numbers in the clean stack, but for added ones and the site's own H, which follow those, and z runs across the layers. Each near atom is given in one periodic image, so a bond may cross the cell's edge. An IAO charge is an atom's charge in our DFT code's intrinsic atomic orbitals. This thin cell's gap is wider than the bulk's, so it can hold a carrier on atoms that it would leave in a thick layer.", "bonds_in_HSE06": {"broken": ["Si128–H263", "Si129–H263"], "formed": ["Si128–Si129", "N142–H263"]}, "barrier_eV": {"HSE06": 2.06, "HISS": 2.29, "r²SCAN": 2.08}, "reverse_barrier_eV": {"HSE06": 1.71, "HISS": 1.88, "r²SCAN": 1.57}, "reaction_energy_eV": {"HSE06": 0.36, "HISS": 0.41, "r²SCAN": 0.51}, "agreement_of_the_functionals": {"spread_of_the_barrier": "0.23 eV, or 11% of HSE06's barrier", "all_give_the_reaction_energy_one_sign": true}, "paths": {"HSE06": {"distance_along_it_angstrom": [0.0, 0.48, 1.0, 1.56, 2.03, 2.54, 3.01], "uncorrected_energy_eV": [0.0, 0.14, 0.85, 2.05, 1.07, 0.41, 0.33], "lengths_angstrom": {"Si128–Si129": [3.38, 3.23, 2.95, 2.8, 2.66, 2.52, 2.5], "Si128–H263": [1.78, 1.78, 1.69, 1.68, 1.9, 2.17, 2.25], "Si129–H263": [1.63, 1.61, 1.76, 2.2, 2.62, 3.06, 3.26], "N142–H263": [2.61, 2.44, 2.06, 1.44, 1.05, 1.02, 1.03]}}, "r²SCAN": {"distance_along_it_angstrom": [0.0, 0.52, 1.07, 1.58, 2.07, 2.5, 2.98], "uncorrected_energy_eV": [0.0, 0.18, 1.05, 2.07, 1.1, 0.58, 0.48], "lengths_angstrom": {"Si128–Si129": [3.38, 3.21, 2.92, 2.79, 2.66, 2.54, 2.51], "Si128–H263": [1.77, 1.75, 1.67, 1.67, 1.92, 2.15, 2.25], "Si129–H263": [1.64, 1.63, 1.83, 2.25, 2.68, 3.04, 3.27], "N142–H263": [2.62, 2.42, 2.01, 1.45, 1.05, 1.03, 1.03]}}}, "hydrogen's_vibrations_in_r²SCAN": {"moving_atoms_with_all_others_held": ["H263"], "harmonic_modes_per_cm": {"start": [642, 819, 1525], "top": ["1425i", 891, 1659], "end": [1079, 1156, 3222]}, "zero_point_energy_to_add_eV": {"barrier": {"H": -0.027, "D": -0.019}, "reverse_barrier": {"H": -0.18, "D": -0.127}, "reaction_energy": {"H": 0.153, "D": 0.108}}}, "rates": {"about": "Estimates as (kT/h) exp(−barrier/kT), with any zero-point term above, and with no entropy or tunnelling. They are for atoms that already lie as at that end, so the supply of a reactant isn't in them. A barrier under 0.15 eV has none, nor has a path with no top between its ends, or an end that is held or that lies over a dip. The isotope ratio is from the harmonic partition functions of the modes above. An error of 0.1 eV is a factor of 18 at 125 °C, and of 6 at 400 °C.", "forward at 125 °C": {"log10_per_second": {"HSE06": -12.8, "HISS": -15.7, "r²SCAN": -13.1}, "spread_in_decades": 2.9, "rate_over_that_with_D_for_every_moving_H": 1.4}, "forward at 400 °C": {"log10_per_second": {"HSE06": -2.1, "HISS": -3.8, "r²SCAN": -2.2}, "spread_in_decades": 1.7, "rate_over_that_with_D_for_every_moving_H": 1.4}, "reverse at 125 °C": {"log10_per_second": {"HSE06": -6.4, "HISS": -8.6, "r²SCAN": -4.7}, "spread_in_decades": 3.9, "rate_over_that_with_D_for_every_moving_H": 4.7}, "reverse at 400 °C": {"log10_per_second": {"HSE06": 1.7, "HISS": 0.4, "r²SCAN": 2.7}, "spread_in_decades": 2.3, "rate_over_that_with_D_for_every_moving_H": 2.5}}, "electrons_in_HSE06": {"gap of Si, eV": 1.13, "start": {"iao_charges": {"H263": -0.17, "Si128": 0.67, "Si129": 0.77, "N142": -1.1}, "localised orbitals over the valence edge of Si": [{"eV": 1.23, "spin": "both", "filling": 0.0, "largest_shares": {"Si128": 0.15, "Si129": 0.11, "H263": 0.1, "H132": 0.04}}]}, "top": {"iao_charges": {"H263": 0.19, "Si128": 0.45, "Si129": 0.55, "N142": -1.01}, "localised orbitals over the valence edge of Si": [{"eV": 1.14, "spin": "both", "filling": 0.0, "largest_shares": {"H263": 0.09, "Si128": 0.09, "Si129": 0.07, "N142": 0.04}}]}, "end": {"iao_charges": {"H263": 0.33, "Si128": 0.29, "Si129": 0.54, "N142": -0.91}}}, "ends_in_HSE06": {"start": [{"atom": "H263", "bonds_angstrom": {"Si129": 1.627, "Si128": 1.779}, "bond_angles_degrees": [165.5]}, {"atom": "Si128", "bonds_angstrom": {"N142": 1.714, "H263": 1.779, "Si117": 2.32, "Si112": 2.362}, "bond_angles_degrees": [94.1, 96.9, 98.0, 111.9, 115.7, 128.8]}, {"atom": "Si129", "bonds_angstrom": {"H263": 1.627, "O240": 1.642, "Si118": 2.331, "Si119": 2.334}, "bond_angles_degrees": [98.5, 100.5, 106.4, 114.7, 116.0, 117.0]}, {"atom": "N142", "bonds_angstrom": {"Si128": 1.714, "Si160": 1.751, "Si157": 1.759}, "bond_angles_degrees": [115.4, 119.8, 124.2]}], "end": [{"atom": "H263", "bonds_angstrom": {"N142": 1.026}}, {"atom": "Si128", "bonds_angstrom": {"N142": 1.887, "Si117": 2.33, "Si112": 2.363, "Si129": 2.503}, "bond_angles_degrees": [106.3, 106.4, 106.7, 109.5, 111.5, 115.8]}, {"atom": "Si129", "bonds_angstrom": {"O240": 1.676, "Si118": 2.342, "Si119": 2.35, "Si128": 2.503}, "bond_angles_degrees": [101.3, 102.7, 110.4, 110.9, 111.1, 119.9]}, {"atom": "N142", "bonds_angstrom": {"H263": 1.026, "Si157": 1.85, "Si128": 1.887, "Si160": 1.916}, "bond_angles_degrees": [89.6, 96.7, 98.8, 111.7, 114.5, 131.6]}]}, "near_atoms_in_HSE06_angstrom": {"start": {"H263": [-0.29, 0.53, -1.06], "N142": [-0.09, -1.65, 0.37], "Si128": [0.15, -1.18, -1.26], "Si129": [-0.83, 2.05, -1.27], "Si157": [-1.58, -1.21, 1.2], "O228": [-1.78, 0.41, 1.29], "O240": [-1.11, 2.65, 0.23], "Si160": [1.16, -2.35, 1.39], "O210": [1.26, -1.18, 2.52], "Si174": [-1.69, 2.01, 1.63], "Si112": [2.17, -0.71, -2.38], "O214": [-1.32, -1.68, 2.72], "O195": [2.53, -2.45, 0.54], "N138": [-2.87, -2.08, 0.47], "H132": [0.78, -3.4, -1.05], "Si117": [-1.62, -1.82, -2.61], "Si185": [0.01, -1.19, 3.55], "Si119": [1.01, 2.91, -2.42], "Si118": [-2.74, 1.66, -2.54], "O215": [-0.23, 0.21, 4.2], "Si110": [1.55, 1.09, -3.82], "N140": [0.9, -3.88, 2.21], "Si108": [-2.09, -0.04, -4.01], "Si162": [-3.02, -3.78, 0.66]}, "top, those over 0.1 Å from the start": {"H263": [0.0, 0.0, 0.0], "N142": [-0.07, -1.39, 0.36], "Si128": [0.1, -0.94, -1.39], "Si129": [-0.69, 1.73, -1.17], "O228": [-1.88, 0.42, 1.39], "O240": [-1.06, 2.53, 0.24], "H132": [0.69, -3.38, -0.94], "Si118": [-2.65, 1.6, -2.5]}, "end, those over 0.1 Å from the start": {"H263": [0.44, -0.45, 0.86], "N142": [0.0, -1.27, 0.43], "Si128": [0.03, -0.64, -1.34], "Si129": [-0.73, 1.74, -1.25], "Si157": [-1.66, -1.17, 1.26], "O228": [-1.92, 0.41, 1.45], "O240": [-1.04, 2.47, 0.23], "H132": [0.67, -3.41, -0.81]}}, "other_routes_in_r²SCAN": ["Its top lies 0.12 eV under the given one's, and in it Si128–Si129 doesn't change as named."], "run_times": ["r²SCAN relaxation in our DFT code (262 atoms): 54 s on 16 vCPUs (AMD EPYC).", "r²SCAN single point with a search for lower states in our DFT code, 4 runs (262 to 263 atoms): 115 to 389 s each on 16 vCPUs (AMD EPYC, Intel Xeon).", "sketches of the reaction's routes from a model of springs: 5 s on 2 vCPUs (AMD EPYC).", "searches for saddles and their ends with a learned potential, and not DFT (263 atoms): 21 s on one shared H100.", "r²SCAN single point in our DFT code, 3 runs (263 atoms): 50 to 55 s each on 16 vCPUs (AMD EPYC).", "r²SCAN relaxation of a reaction's end in our DFT code, 4 runs (263 atoms): 97 to 148 s each on 16 vCPUs (AMD EPYC, Intel Xeon).", "r²SCAN elastic band in our DFT code, 2 runs (263 atoms): 509 to 720 s each on 16 vCPUs (AMD EPYC).", "HSE06 relaxation in our DFT code (262 atoms): 19 s on one H200.", "HSE06 single point with a search for lower states in our DFT code (262 atoms): 33 s on one H200.", "HSE06 relaxation of a reaction's end in our DFT code, 2 runs (263 atoms): 403 to 598 s each on 16 vCPUs (AMD EPYC 9755, Intel Xeon 6975P-C).", "HSE06 elastic band in our DFT code (263 atoms): 1,589 s on 32 vCPUs (AMD EPYC).", "HSE06 single point with a search for lower states in our DFT code, 3 runs (263 atoms): 886 to 1,769 s each on 32 vCPUs (Intel Xeon).", "HISS single point with a search for lower states in our DFT code, 3 runs (263 atoms): 584 to 1,591 s each on 32 vCPUs (AMD EPYC, Intel Xeon).", "HISS single point with a search for lower states in our DFT code (262 atoms): 62 s on one H200.", "r²SCAN displacements of hydrogen in our DFT code, 3 runs (263 atoms): 146 to 658 s each on 16 vCPUs (AMD EPYC, Intel Xeon)."]}